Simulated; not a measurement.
{"formula": "MnIr4", "space_group": "I4/m", "property": "orbital make-up of the electronic states", "method": {"name": "r²SCAN, with Löwdin's projections of the states", "program": "our DFT code", "known_error": "In our tests on 61 crystals, our DFT code and VASP agreed within 0.05 eV on a centre and 1 point on a share nine times in ten, but another choice of orbitals often changes a share by 10 to 60% of itself, and typically moves a centre by 0.1 eV, or by 0.3 for an early metal's d and 0.7 for a metal's p."}, "notes": ["Our DFT code projects the states on free atoms' orbitals, made orthogonal by Löwdin's method, and our own script averages over energy, so counts and shares are approximate.", "A shell's centre is the mean energy of the middle 80% of its filled states, over all its element's atoms, and its marks are the means around their 10% and 90% points. Its count includes its share of the bonds, so a formally empty shell has one too.", "Energies are from the Fermi level, and states are counted down to −12 eV. A shell may have gaps between its marks, so its centre is a mean and needn't be a level. Weight in a distant band can pull a mark far out, and the centre too.", "Densities of states are of both spins, and are converged to about 5%, except beside narrow peaks and in dips. Those at the Fermi level are averaged over about 0.1 eV, so beside a steep edge they take in its tail.", "The rest of the states lies in shells that aren't named, such as most elements' outer s, or in no orbital, as between the atoms. Most metals' empty p shells aren't projected on, so their neighbours' counts and shares take in part of that weight.", "These states are calculated without spin–orbit coupling, which would split Ir 5d.", "The remaining notes are on the crystal's structure and ground state.", "A non-collinear magnetic order, of which none was calculated, may be lower.", "r²SCAN can give a metal moments that are too large, or that the real one lacks, and can choose the wrong order."], "structure": {"cell": {"a": 6.044, "c": 3.837}, "sites": [["Mn", "2a", 0, 0, 0], ["Ir", "8h", 0.1986, 0.3976, 0]], "relaxed_in": "r²SCAN", "starting_structure": "a calculated one, made by putting other elements into a structure from the Materials Project or the Crystallography Open Database and relaxing it with the learned potential PET-OMat"}, "values": {"filled_shells": {"Mn 3d": {"electrons_per_atom": 5.6, "centre_eV": -3.01, "lower_mark_eV": -5.6, "upper_mark_eV": -1.0}, "Ir 5d": {"electrons_per_atom": 7.9, "centre_eV": -3.74, "lower_mark_eV": -6.6, "upper_mark_eV": -0.9}}, "states_at_the_fermi_level_per_eV_per_atom": 0.77, "mean_states_per_eV_per_atom_in_ranges_from_the_fermi_level": {"−1.5 to 0 eV": 0.96, "−0.3 to 0 eV": 0.77, "0 to 0.3 eV": 0.79, "0 to 1.5 eV": 0.85}, "shares_at_the_fermi_level_percent": {"Ir 5d": 78, "Mn 3d": 14, "the rest": 8}, "states_at_the_fermi_level_per_eV_per_atom_of_its_element": {"Mn 3d": 0.56, "Ir 5d": 0.75}}, "ground_state": {"method": "r²SCAN", "program": "our DFT code", "energy_above_hull_meV_per_atom": 17, "magnetic_order": "antiferromagnetic"}, "notes_on_the_results": {"notes": ["Within 1.5 eV of the Fermi level the density of states, per eV and atom and averaged over about 0.1 eV, is highest (1.20) at −0.85 eV. Within 1.5 eV of the Fermi level it is lowest (0.64) at +1.40 eV."]}, "run_times": {"this_property": ["Our DFT code, r²SCAN single point with density of states (10 atoms, 324 k-points, 2,057-point k-mesh for the density of states, spin-polarised): 55 s on 16 vCPUs (AMD EPYC)."]}}